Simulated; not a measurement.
{"formula": "La2ZnPdO6", "space_group": "P2_1/c", "property": "point defect", "of": {"defect": "N on O's site", "site": ["O", "4e", 0.2573, 0.7064, 0.0448]}, "method": {"name": "DD-RSH-CAM supercell at one k-point, with the atoms held where r²SCAN left them after a search in PBEsol, and corrected for its size", "program": "VASP 6.6.1, with our DFT code for the band gap and the permittivities, and pydefect 0.10.1 for the correction", "known_error": "Four deep acceptors' levels were 0.4 to 1.2 eV deeper than measured."}, "notes": ["VASP then ran DD-RSH-CAM on four of the defect's structures and on the perfect cell, with the atoms held. Those are the states that were stable in r²SCAN or might become so, and the hybrid hasn't tested any other charge. The valence-band top is the perfect cell's highest level, moved by r²SCAN's step from its k-point to the true top, and the gap of 3.7 eV is DD-RSH-CAM's by our DFT code. DD-RSH-CAM's share of exact exchange falls from 100% at short range to 15% at long range, which is the inverse of the crystal's electronic permittivity, and is half way between at 0.3 Å. Where a band edge is made of d levels whose shell isn't full, DD-RSH-CAM's gap can be far too wide: by 1 to 3 eV in the monoxides from MnO to NiO (Liu et al., 2020, J. Phys.: Condens. Matter 32, 015502). In our tests it is 0.7 eV too wide in TiO₂, whose shell is empty, and in LiCoO₂, whose cobalt has no moment, it is 6.5 eV where HSE06 gives 4.2.", "Each charge's spin was chosen at a k-point that splits degenerate levels, and in PBEsol unless another came close there, so a higher one may be the true one. Only the nearest neighbours are listed, so longer bonds may be left out.", "The remaining notes are on the crystal's structure and ground state.", "The gap of an oxide of Zn, Cd, In or tetravalent Sn in r²SCAN is often half the real one."], "caution": "Some of these results are doubtful; see the notes after them.", "structure": {"cell": {"a": 5.583, "b": 5.652, "c": 9.673, "beta": 125.22}, "sites": [["La", "4e", 0.2594, 0.0451, 0.7496], ["Zn", "2a", 0, 0, 0], ["Pd", "2d", 0.5, 0, 0.5], ["O", "4e", 0.169, 0.0186, 0.253], ["O", "4e", 0.2573, 0.7064, 0.0448], ["O", "4e", 0.3409, 0.213, 0.0456]], "relaxed_in": "r²SCAN", "starting_structure": "a calculated one from the Alexandria database"}, "values": {"host_band_gap_eV": 3.66, "stable_charges": [1, 0, -1], "transition_levels": [{"charges": "+1/0", "above_valence_band_eV": 1.55, "below_conduction_band_eV": 2.11}, {"charges": "0/-1", "above_valence_band_eV": 2.48, "below_conduction_band_eV": 1.18}]}, "ground_state": {"method": "r²SCAN", "program": "our DFT code", "energy_above_hull_meV_per_atom": 0, "magnetic_order": "none"}, "notes_on_the_results": {"notes": ["Charges from +1 to −1 were calculated, in a supercell of 80 atoms whose images lie 11.2 Å apart. There, at one mean-value k-point, away from Γ, VASP relaxed eleven defect structures with PBEsol, and then, with r²SCAN, the best at each charge that the defect held. A relaxation stops, often at its first step in the second functional, once it is predicted to gain under 4 meV more in the first or 8 meV in the second, and that gain is counted. One that runs out of steps may have up to 50 meV left. The size correction (after Kumagai and Oba) uses a static permittivity of 22 to 23 by axis. Of three sites it is on the one that is lowest at a charge of −1, by 0.01 and 0.02 eV in PBEsol. Its other charges were started only there, and on another site its levels may differ.", "As the Fermi level rises through the gap, the defect's charge goes from +1 to 0, then −1. (+1/0) lies 1.55 eV above the valence-band top and 2.11 eV below the conduction-band bottom. (0/−1) lies 2.48 eV above the valence-band top and 1.18 eV below the conduction-band bottom.", "Counting from the valence-band top, the study from r²SCAN's energies, in HSE06's gap of 2.9 eV, has (+1/0) at 1.34 eV; (0/−1) at 2.01 eV. That puts (+1/0) 1.59 eV and (0/−1) 0.93 eV below HSE06's conduction-band bottom.", "At a charge of −1, it has 1 Zn at 1.99 Å, 1 Pd at 2.01 Å and 3 La at 2.39 to 2.72 Å, where O had 1 Pd at 2.02 Å, 1 Zn at 2.07 Å and 3 La at 2.43 to 2.79 Å. At a charge of 0, with one unpaired electron and 76% of the atoms' spin on one N, it has 1 Pd at 1.96 Å, 1 Zn at 2.07 Å and 3 La at 2.55 to 2.84 Å, where O had 1 Pd at 2.02 Å, 1 Zn at 2.07 Å and 3 La at 2.43 to 2.79 Å. At a charge of +1, with two unpaired electrons and 73% of the atoms' spin on one N, it has 1 Pd at 1.88 Å, 1 Zn at 2.14 Å and 3 La at 2.66 to 2.86 Å, where O had 1 Pd at 2.02 Å, 1 Zn at 2.07 Å and 3 La at 2.43 to 2.79 Å.", "At a charge of +1, DD-RSH-CAM leaves a force of 1.3 eV/Å, net of any in the perfect cell, on an atom, so that state might gain up to some tenths of an eV by relaxing."]}, "run_times": {"this_property": ["Our DFT code, r²SCAN DFPT permittivity and Born charges with their ground state (20 atoms, 75 k-points, further k-points of its own for the field's response): 30 s on 16 vCPUs (AMD EPYC).", "Our DFT code, RPA@r²SCAN dielectric matrix at one q-point with its ground state (20 atoms, 2 k-points, 1,040 empty bands, 150 eV screening cutoff): 19 s on 16 vCPUs (Intel Xeon).", "Our DFT code, DD-RSH-CAM single point (20 atoms, 32 k-points): 2.0 min on 16 vCPUs (Intel Xeon).", "Our DFT code, r²SCAN single point (20 atoms, 36 k-points): 16 s on 4 vCPUs (Intel Xeon).", "Our DFT code, HSE06 single point (20 atoms, 32 k-points): 1.9 min on 16 vCPUs (Intel Xeon).", "Our DFT code, r²SCAN single point with band energies (20 atoms, 72 k-points, bands at 4 k-points): 24 s on 4 vCPUs (Intel Xeon).", "Our DFT code, r²SCAN DFPT Γ-point phonons, permittivity and Born charges with their ground state (20 atoms, 75 k-points, further k-points of its own for the field's response): 82 s on 16 vCPUs (Intel Xeon).", "pydefect, finite-size charge corrections, 18 runs: 1 to 3 s each on 4 vCPUs (AMD EPYC), summing to 33 s.", "Its runs, timed or not, include those on the perfect crystal, and the semilocal search for the defect's structures."]}}